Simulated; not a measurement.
{"formula": "NaTlSiO4", "space_group": "Pnma", "property": "electric field gradients and quadrupole couplings", "method": {"name": "r²SCAN", "program": "dft", "known_error": "In our tests on 74 crystals, 83 quadrupole couplings of various elements lay typically 10% from the measured ones, and within 25% four times in five, though small ones can be far off."}, "notes": ["The gradients are for atoms at rest. Vzz is the tensor's principal value of largest size. A coupling is the size of eQVzz/h, for the isotope's tabulated quadrupole moment Q (Stone, IAEA, INDC(NDS)-0833, 2021). A site's number counts its element's sites in the structure's order.", "Spin–orbit coupling is left out, which can move the gradients at and beside Tl. In our tests it moved some heavy elements' by next to nothing, and Bi's in Bi₂Se₃ by over half.", "We haven't compared a gradient at Tl with measurement, so the known error doesn't cover it.", "The remaining notes are on the crystal's structure and ground state.", "The gap in r²SCAN is typically 20 to 30% too narrow, by our tests."], "caution": "Some of these results are doubtful; see the notes after them.", "structure": {"cell": {"a": 10.813, "b": 6.501, "c": 5.125}, "sites": [["Na", "4a", 0, 0, 0], ["Tl", "4c", 0.2177, 0.25, 0.4785], ["Si", "4c", 0.3996, 0.25, 0.9368], ["O", "4c", 0.0411, 0.25, 0.675], ["O", "4c", 0.3932, 0.25, 0.252], ["O", "8d", 0.1713, 0.5548, 0.293]], "relaxed_in": "r²SCAN", "starting_structure": "a guess, made by putting other elements into another crystal's structure, and relaxing or resizing it with learned potentials"}, "values": {"sites": {"Na": {"Vzz_1e21_V_per_m2": 1.18, "asymmetry": 0.31, "Vzz_axis": "at 77° to its shortest bond (to O)", "isotope": "23Na", "quadrupole_coupling_size_MHz": 2.98, "highest_NQR_line_MHz": 1.51}, "Tl": {"Vzz_1e21_V_per_m2": 21.6, "asymmetry": 0.62}, "Si": {"Vzz_1e21_V_per_m2": -1.66, "asymmetry": 0.71}, "O1": {"Vzz_1e21_V_per_m2": 8.23, "asymmetry": 0.68, "isotope": "17O", "quadrupole_coupling_size_MHz": 5.09, "highest_NQR_line_MHz": 1.42}, "O2": {"Vzz_1e21_V_per_m2": 7.12, "asymmetry": 0.82, "isotope": "17O", "quadrupole_coupling_size_MHz": 4.41, "highest_NQR_line_MHz": 1.2}, "O3": {"Vzz_1e21_V_per_m2": -6.79, "asymmetry": 0.56, "isotope": "17O", "quadrupole_coupling_size_MHz": 4.2, "highest_NQR_line_MHz": 1.19}}}, "ground_state": {"method": "r²SCAN", "program": "dft", "energy_above_hull_meV_per_atom": 0, "magnetic_order": "none"}, "notes_on_the_results": {"notes": ["Where the asymmetry is near 1, Vzz's sign and axis say little."]}, "run_times": {"this_property": ["r²SCAN single point with electric field gradients (28 atoms, 108 k-points): 13 s on 16 vCPUs (Intel Xeon)."]}}